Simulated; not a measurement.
{"formula": "Ba2RhO4", "space_group": "I4/mmm", "property": "magnetic ground state among collinear orders", "method": {"name": "r²SCAN", "program": "dft", "known_error": "On oxides and halides that come out as metals without a U in our tests, it told rightly whether a magnet has a net moment or is an antiferromagnet in 25 of 44, and gave moments to 32 of 38 that have no magnetic order. Its competing phases and elements may have used one too. Put on one zero, their energies agreed within 0.13 meV per atom in nine of ten, but about one magnetic run in fifty ended in another state."}, "notes": ["The moments are spins alone, and a site's is that within a sphere whose radius is about 0.4 of its atom's shortest bond. That holds only a third to three quarters of a 4d or 5d ion's spin.", "A label such as O1 counts that element's sites, in the structure's order.", "Without a U, r²SCAN can turn an insulating oxide or halide with moments into a metal.", "r²SCAN can give a metal moments that are too large, or that the real one lacks, and can choose the wrong order."], "caution": "Some of these results are doubtful; see the notes after them.", "values": {"magnetic_order": "ferromagnetic", "kind_of_order_is_decided_in_this_method": false, "net_moment_μB_per_formula_unit": 1.13, "magnetisation_T": 0.12, "site_moments_μB": {"Rh": 0.59, "O1": 0.16, "O2": 0.04}, "spin_polarisation_at_fermi_level_percent": -85, "list_of_orders": [{"order": "parallel spins", "energy_meV_per_magnetic_atom": 0}, {"order": "spins opposed in none of the Rh–Rh pairs at 4.01 Å and all at 7.24 Å", "energy_meV_per_magnetic_atom": 1.2}, {"order": "spins opposed in 1/4 of the Rh–Rh pairs at 4.01 Å and 1/4 at 7.24 Å (0.4 μB on Rh)", "energy_meV_per_magnetic_atom": 15.3}, {"order": "spins opposed in half of the Rh–Rh pairs at 4.01 Å and half at 7.24 Å (0.3 μB on Rh)", "energy_meV_per_magnetic_atom": 17.1}]}, "structure": {"cell": {"a": 4.005, "c": 13.319}, "sites": [["Ba", "4e", 0, 0, 0.3556], ["Rh", "2a", 0, 0, 0], ["O", "4c", 0, 0.5, 0], ["O", "4e", 0, 0, 0.1538]], "relaxed_in": "r²SCAN", "starting_structure": "a calculated one, made by putting other elements into a structure from the Materials Project or the Crystallography Open Database and relaxing it with the learned potential PET-OMat"}, "ground_state": {"method": "r²SCAN", "program": "dft", "energy_above_hull_meV_per_atom": 10}, "notes_on_the_results": {"notes": ["By their coarse meshes of k-points, the list's energies can be several meV off.", "The polarisation is averaged over about 0.1 eV, and is negative since it favours the minority spin.", "The magnetic order is undecided, since the lowest states are too close to rank with confidence. One of them has opposed spins and no net moment, and the values are for another. The pairs that O bridges at over 140° are Rh–O–Rh at 4.01 Å (180°).", "This is the lowest state found from eight collinear starts. The list's distances and energies, per Rh, are from rougher runs with fewer k-points, on the structure relaxed from parallel spins. With the full k-points, and relaxed only where that promised a gain, the best other state lies within 0.1 meV per Rh of it. The list leaves out the state without moments, which lies at +45.", "The ground state leaves out spin–orbit coupling, which is strong on Rh, and can change or remove the moments, and with them the order and any gap."]}}